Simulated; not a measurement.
{"formula": "AgTcO4", "space_group": "I4_1/a", "property": "band gap under pressure", "method": {"name": "r²SCAN, from cells of slightly less and more volume with the shape and atoms relaxed, at 0 K", "program": "dft", "known_error": "In our tests of r²SCAN on nine mostly stiff crystals without moments, the gap's dE/d ln V was on average 1.0 eV from the measured one and its dE/dP 7 meV per GPa, though a soft crystal's error per GPa can be many times that."}, "notes": ["The remaining notes are on the crystal's structure and ground state.", "r²SCAN puts Cu's and Ag's filled d levels too high, so such a compound's gap is typically 0.8 to 1.5 eV too narrow, and can close."], "values": {"gap_slope_with_pressure_meV_per_GPa": -94.3, "gap_slope_with_log_volume_eV": 4.69, "least_direct_gap_slope_with_log_volume_eV": 3.88, "hydrostatic_bulk_modulus_GPa": 49.8}, "structure": {"origin_choice": 2, "cell": {"a": 5.292, "c": 11.596}, "sites": [["Ag", "4a", 0, 0.25, 0.125], ["Tc", "4b", 0, 0.25, 0.625], ["O", "16f", 0.1358, 0.0168, 0.7085]], "relaxed_in": "r²SCAN", "starting_structure": "a measured one from the Crystallography Open Database"}, "ground_state": {"method": "r²SCAN", "program": "dft", "energy_above_hull_meV_per_atom": 0, "band_gap_eV": 1.73, "magnetic_order": "none"}, "notes_on_the_results": {"notes": ["With 2% less and more volume (steps of 0.02 in ln V), and the shape and atoms relaxed, the pressure changes by +1.06 and −0.93 GPa, which is a bulk modulus of 49.8 GPa. Each 1% of volume changes a by 0.38% and c by 0.24%.", "The r²SCAN gap changes by −94 meV when squeezed and by +94 meV when stretched, so dE/d ln V is 4.69 eV and dE/dP is −94.3 meV per GPa.", "The least direct gap changes by −77 meV when squeezed and by +78 meV when stretched, so its dE/d ln V is 3.88 eV and its dE/dP is −77.9 meV per GPa."]}, "run_times": {"this_property": ["r²SCAN relaxation in a fixed cell, 7 runs (12 atoms, 245 k-points): from 6 s (1 step) to 9 s (3 steps) on 16 vCPUs (AMD EPYC), summing to 53 s.", "r²SCAN single point with band energies, 3 runs (12 atoms, 75 k-points, bands at 29 k-points): 8 to 10 s each on 4 vCPUs (AMD EPYC), summing to 27 s.", "Together these used 16 vCPU-minutes."]}}